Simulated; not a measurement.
{"formula": "NaSr4B3N6", "space_group": "Im-3m", "property": "band gap under pressure", "method": {"name": "r²SCAN, from cells of slightly less and more volume with the shape and atoms relaxed, at 0 K", "program": "dft", "known_error": "In our tests of r²SCAN on nine mostly stiff crystals without moments, the gap's dE/d ln V was on average 1.0 eV from the measured one and its dE/dP 7 meV per GPa, though a soft crystal's error per GPa can be many times that."}, "notes": ["The remaining notes are on the crystal's structure and ground state.", "The gap in r²SCAN is typically 20 to 30% too narrow, by our tests."], "values": {"gap_slope_with_pressure_meV_per_GPa": 36.9, "gap_slope_with_log_volume_eV": -2.91, "least_direct_gap_slope_with_log_volume_eV": -4.64, "hydrostatic_bulk_modulus_GPa": 79.1}, "structure": {"cell": {"a": 7.536}, "sites": [["Na", "2a", 0, 0, 0], ["Sr", "8c", 0.25, 0.25, 0.25], ["B", "6b", 0, 0.5, 0.5], ["N", "12e", 0.3222, 0, 0]], "relaxed_in": "r²SCAN", "starting_structure": "a measured one from the Crystallography Open Database"}, "ground_state": {"method": "r²SCAN", "program": "dft", "energy_above_hull_meV_per_atom": 0, "band_gap_eV": 2.48, "magnetic_order": "none"}, "notes_on_the_results": {"notes": ["With 2% less and more volume (steps of 0.02 in ln V), and the shape and atoms relaxed, the pressure changes by +1.65 and −1.51 GPa, which is a bulk modulus of 79.1 GPa.", "The r²SCAN gap changes by +58 meV when squeezed and by −58 meV when stretched, so dE/d ln V is −2.91 eV and dE/dP is 36.9 meV per GPa.", "The least direct gap changes by +94 meV when squeezed and by −92 meV when stretched, so its dE/d ln V is −4.64 eV and its dE/dP is 58.7 meV per GPa."]}, "run_times": {"this_property": ["r²SCAN relaxation in a fixed cell, 3 runs (14 atoms, 6×6×6 k-mesh): from 6 s (1 step) to 9 s (3 steps) on 16 vCPUs (AMD EPYC), summing to 24 s.", "r²SCAN single point with band energies, 3 runs (14 atoms, 4×4×4 k-mesh, bands at 22 k-points): 10 s each on 4 vCPUs (AMD EPYC), summing to 30 s.", "Together these used 8.4 vCPU-minutes."]}}